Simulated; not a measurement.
{"formula": "BaCaCr2O8", "space_group": "P-3m1", "property": "surface energy and band edges", "of": {"face": "(1 0 -1 2)", "termination": "O, with CrO3 at 1.23 Å beneath it as cut"}, "method": {"name": "r²SCAN on a slab, with HSE06 for the band edges that are marked so", "program": "dft", "known_error": "In our tests on ten faces, ionisation energies were on average 0.4 eV off in HSE06 and 0.8 in r²SCAN, and up to 1.1 and 1.7 too low (MgO), and seven faces' affinities 0.3 and 0.4 eV off on average, and up to 0.9 and 1.2; the surface energy is untested."}, "notes": ["The band edges are the crystal's own, and leave out the face's states in the gap.", "The cut isn't flat, but goes round some atoms.", "The cut breaks 11.6 Ba–O (2.79 to 3.23 Å) and 2.9 Ca–O (2.32 Å) bonds per nm², for the two new faces together.", "The slab is bare and stoichiometric. A learned potential (PET-OMat) chose its cut and starting positions, from which r²SCAN relaxed it, with its middle held. A reconstruction may have been missed.", "The remaining notes are on the crystal's structure and ground state.", "In a chromate or an alkali metal's vanadate, the gap in r²SCAN can be too wide, as four were by 15 to 23% in our tests."], "caution": "Some of these results are doubtful; see the notes after them.", "structure": {"cell": {"a": 5.599, "c": 7.658}, "sites": [["Ba", "1a", 0, 0, 0], ["Ca", "1b", 0, 0, 0.5], ["Cr", "2d", "1/3", "2/3", 0.2224], ["O", "2d", "1/3", "2/3", 0.0106], ["O", "6i", 0.1728, 0.8272, 0.291]], "relaxed_in": "r²SCAN", "starting_structure": "a calculated one from the Alexandria database", "slab": {"atoms": 72, "thickness_A": 18.0, "surface_cell": {"a": 5.6, "b": 12.36, "gamma": 90.0}}}, "values": {"surface_energy_J_per_m2": 0.41, "ionisation_energy_eV": 7.62, "electron_affinity_eV": 4.57, "ionisation_energy_hse06_eV": 8.36, "electron_affinity_hse06_eV": 4.17, "gap_at_face_eV": 2.34, "filled_surface_states_above_valence_top_eV": 0.54, "empty_surface_states_below_conduction_bottom_eV": 0.17, "tensile_surface_stress_averaged_over_directions_N_per_m": 0.7, "outer_atoms_move_out_from_slab_middle_A": {"O": -0.34}}, "ground_state": {"method": "r²SCAN", "program": "dft", "energy_above_hull_meV_per_atom": 41, "magnetic_order": "none"}, "notes_on_the_results": {"notes": ["The surface stress isn't converged with thickness: a thinner slab gives 0.9 N/m."]}, "run_times": {"this_property": ["The learned potential PET-OMat, first guess at the structure, which DFT may not use (12 atoms): 7 s on 4 vCPUs (AMD EPYC).", "The learned potential PET-OMat, screening and relaxations of candidate slabs, 4 runs (at most 128 atoms): from 85 s (1 face) to 21 min (12 faces) on 16 vCPUs (AMD EPYC), summing to 30 min.", "r²SCAN relaxation in a fixed cell, 6 runs (cell with vacuum): from 19 s (36 atoms, 9 k-points, 6 steps) to 74 s (72 atoms, 6 k-points, 8 steps) on 16 vCPUs (Intel Xeon), summing to 4.1 min.", "r²SCAN single point, 7 runs (cell with vacuum): from 17 s (48 atoms, 6 k-points) to 63 s (72 atoms, 8 k-points) on 16 vCPUs (Intel Xeon), summing to 3.8 min.", "r²SCAN single point, 5 runs: from 14 s (12 atoms, 64 k-points) to 70 s (48 atoms, 3 k-points, cell with vacuum) on 4 vCPUs (Intel Xeon), summing to 2.8 min.", "r²SCAN single point with band energies, 3 runs (cell with vacuum): from 52 s (60 atoms, 12 k-points, bands at 22 k-points) to 84 s (72 atoms, 12 k-points, bands at 18 k-points) on 16 vCPUs (Intel Xeon), summing to 3.6 min.", "r²SCAN single point with band energies (12 atoms, 36 k-points, bands at 1 k-point): 8 s on 4 vCPUs (Intel Xeon).", "HSE06 single point with band energies (12 atoms, 36 k-points, bands at 1 k-point): 7 s on 16 vCPUs (Intel Xeon).", "HSE06 single point, 3 runs (cell with vacuum): from 47 s (36 atoms, 6 k-points) to 1.9 min (48 atoms, 6 k-points) on 16 vCPUs (Intel Xeon), summing to 3.5 min.", "Together these used 12 vCPU-hours.", "These runs were for 3 cuts of its faces together."]}}